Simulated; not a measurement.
{"formula": "K2BaCdP2", "space_group": "Pmc2_1", "property": "band gap", "method": {"name": "HSE06, without phonons or spin–orbit coupling, but for the values that name the coupling", "program": "dft", "known_error": "In our tests on 150 semiconductors to which it gave 1 to 4 eV, HSE06 missed the measured gap by 0.3 eV on average, and was up to about 1 eV too narrow in ionic ones."}, "notes": ["Coordinates of k are in the reciprocal axes of the conventional cell."], "structure": {"cell": {"a": 4.659, "b": 9.167, "c": 7.937}, "sites": [["K", "2a", 0, 0.1635, 0], ["K", "2b", 0.5, 0.0745, 0.3273], ["Ba", "2a", 0, 0.4407, 0.3485], ["Cd", "2b", 0.5, 0.3171, 0.692], ["P", "2a", 0, 0.1787, 0.6088], ["P", "2b", 0.5, 0.3925, 0.0508]], "relaxed_in": "r²SCAN+rVV10", "starting_structure": "a calculated one, made by putting other elements into a structure from the Materials Project or the Crystallography Open Database and relaxing it with the learned potential PET-OMat"}, "values": {"band_gap_eV": 1.08, "gap_type": "indirect, but nearly direct", "valence_top_at": "zone-boundary point k = (0, 0.5, 0)", "conduction_bottom_at": "Γ", "least_direct_gap_eV": 1.11, "least_direct_gap_at": "Γ", "band_gap_with_spin_orbit_eV": 1.08}, "ground_state": {"method": "r²SCAN+rVV10", "program": "dft", "energy_above_hull_meV_per_atom": 0, "band_gap_eV": 0.74, "magnetic_order": "none"}, "notes_on_the_results": {"notes": ["Spin–orbit coupling doesn't change the gap in r²SCAN on this structure, and so is taken not to change HSE06's."]}, "run_times": {"this_property": ["HSE06 single point with band energies (12 atoms, 54 k-points, bands at 5 k-points): 23 s on 16 vCPUs (AMD EPYC).", "r²SCAN single point, 2 runs (12 atoms): 19 s (45 k-points) and 34 s (108 k-points) on 4 vCPUs (Intel Xeon).", "r²SCAN single point with band energies (12 atoms, 72 k-points, bands at 88 k-points): 26 s on 16 vCPUs (Intel Xeon).", "r²SCAN single point with band energies (12 atoms, 72 k-points, bands at 8 k-points): 34 s on 4 vCPUs (Intel Xeon).", "r²SCAN+SOC single point with band energies (12 atoms, 54 k-points, with a search for the band edges over many further k-points): 97 s on 16 vCPUs (Intel Xeon).", "Together these used 45 vCPU-minutes.", "Of these, the runs added for a study of the band edges with spin–orbit coupling (methods run: r²SCAN, r²SCAN+SOC) used 39 vCPU-minutes.", "A calculation may also rest on runs that weren't added for it."]}}